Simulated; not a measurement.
{"formula": "TaNbMnB4", "space_group": "Imm2", "property": "orbital make-up of the electronic states", "method": {"name": "r²SCAN, with Löwdin's projections of the states", "program": "our DFT code", "known_error": "In our tests on 61 crystals, our DFT code and VASP agreed within 0.05 eV on a centre and 1 point on a share nine times in ten, but another choice of orbitals often changes a share by 10 to 60% of itself, and typically moves a centre by 0.1 eV, or by 0.3 for an early metal's d and 0.7 for a metal's p."}, "notes": ["Our DFT code projects the states on free atoms' orbitals, made orthogonal by Löwdin's method, and our own script averages over energy, so counts and shares are approximate.", "A shell's centre is the mean energy of the middle 80% of its filled states, over all its element's atoms, and its marks are the means around their 10% and 90% points. Its count includes its share of the bonds, so a formally empty shell has one too.", "Energies are from the Fermi level, and states are counted down to −12 eV, or −17 for Ta 5d, Nb 4d and B 2p. A shell may have gaps between its marks, so its centre is a mean and needn't be a level. Weight in a distant band can pull a mark far out, and the centre too.", "Densities of states are of both spins, and are converged to about 5%, except beside narrow peaks and in dips. Those at the Fermi level are averaged over about 0.1 eV, so beside a steep edge they take in its tail.", "The rest of the states lies in shells that aren't named, such as most elements' outer s, or in no orbital, as between the atoms. Most metals' empty p shells aren't projected on, so their neighbours' counts and shares take in part of that weight.", "These states are calculated without spin–orbit coupling, which would split Ta 5d.", "The remaining notes are on the crystal's structure and ground state.", "r²SCAN can give a metal moments that are too large, or that the real one lacks, and can choose the wrong order."], "structure": {"cell": {"a": 3.063, "b": 3.236, "c": 13.722}, "sites": [["Ta", "2a", 0, 0, 0], ["Nb", "2b", 0, 0.5, 0.3081], ["Mn", "2a", 0, 0, 0.6287], ["B", "2a", 0, 0, 0.172], ["B", "2a", 0, 0, 0.4443], ["B", "2b", 0, 0.5, 0.7397], ["B", "2b", 0, 0.5, 0.8744]], "relaxed_in": "r²SCAN", "starting_structure": "a calculated one from the Open Quantum Materials Database"}, "values": {"filled_shells": {"Ta 5d": {"electrons_per_atom": 4.0, "centre_eV": -3.65, "lower_mark_eV": -8.0, "upper_mark_eV": -0.9}, "Nb 4d": {"electrons_per_atom": 4.1, "centre_eV": -4.46, "lower_mark_eV": -10.0, "upper_mark_eV": -1.1}, "Mn 3d": {"electrons_per_atom": 5.7, "centre_eV": -2.82, "lower_mark_eV": -5.2, "upper_mark_eV": -1.0}, "B 2p": {"electrons_per_atom": 2.5, "centre_eV": -5.46, "lower_mark_eV": -9.9, "upper_mark_eV": -2.5}}, "states_at_the_fermi_level_per_eV_per_atom": 0.24, "mean_states_per_eV_per_atom_in_ranges_from_the_fermi_level": {"−1.5 to 0 eV": 0.29, "−0.3 to 0 eV": 0.21, "0 to 0.3 eV": 0.27, "0 to 1.5 eV": 0.36}, "shares_at_the_fermi_level_percent": {"Mn 3d": 32, "Ta 5d": 26, "Nb 4d": 24, "B 2p": 15, "the rest": 3}, "states_at_the_fermi_level_per_eV_per_atom_of_its_element": {"Ta 5d": 0.43, "Nb 4d": 0.41, "Mn 3d": 0.54, "B 2p": 0.062}}, "ground_state": {"method": "r²SCAN", "program": "our DFT code", "energy_above_hull_meV_per_atom": 24, "magnetic_order": "ferromagnetic"}, "notes_on_the_results": {"notes": ["Within 1.5 eV of the Fermi level the density of states, per eV and atom and averaged over about 0.1 eV, is highest (0.45) at +1.25 eV. Within 1.5 eV of the Fermi level it is lowest (0.19) at −0.45 eV."]}, "run_times": {"this_property": ["Our DFT code, r²SCAN single point with density of states (7 atoms, 12×12×12 k-mesh, 22×22×22 k-mesh for the density of states, spin-polarised): 89 s on 16 vCPUs (AMD EPYC)."]}}